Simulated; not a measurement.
{"formula": "BaAg2AuIn", "space_group": "Imm2", "property": "Mössbauer parameters", "of": {"nucleus": "197Au"}, "method": {"name": "r²SCAN", "program": "dft", "known_error": "Those of linear gold(I) were 11 to 38% too small, and those of square-planar gold(III) up to 1.9 mm/s off, most of all where the measured one is near zero."}, "notes": ["Spin–orbit coupling is left out, which can move the gradients at and beside Au and In. In our tests it moved some heavy elements' by next to nothing, and Bi's in Bi₂Se₃ by over half.", "The line was fitted to shifts from −1.47 to +2.45 mm/s, so one outside that range may be further off."], "values": {"sites": {"Au": {"isomer_shift_mm_per_s": null, "quadrupole_splitting_mm_per_s": -1.93, "Vzz_1e21_V_per_m2": -16.8, "asymmetry": 0.72, "Vzz_axis": "along c (towards a neighbouring Ag)"}}}, "structure": {"cell": {"a": 4.463, "b": 4.587, "c": 12.429}, "sites": [["Ba", "2a", 0, 0, 0], ["Ag", "2a", 0, 0, 0.3813], ["Ag", "2b", 0, 0.5, 0.7438], ["Au", "2a", 0, 0, 0.6054], ["In", "2b", 0, 0.5, 0.2463]], "relaxed_in": "r²SCAN", "starting_structure": "a calculated one from the Alexandria database"}, "ground_state": {"method": "r²SCAN", "program": "dft", "energy_above_hull_meV_per_atom": 37, "magnetic_order": "none"}, "notes_on_the_results": {"notes": ["The parameters are for atoms at rest. Velocities are for the γ ray of 77.3 keV. The splitting has the sign of eQVzz, for the ground level's tabulated quadrupole moment Q of +547 mb (Stone, IAEA, INDC(NDS)-0833, 2021).", "At Au the isomer shift comes out as +4.95 mm/s.", "By Löwdin's projections in the DFT code, Au's d orbitals hold 9.71 electrons, and dxy + dx²−y² − (dxz + dyz)/2 − dz² is 0.00, with z along the axis of Vzz. These counts move charge from anions to cations, so they compare only between sites with like neighbours, and to about 0.03 electron. A positive imbalance makes Vzz more positive, but uneven p orbitals, which aren't counted, often outweigh it.", "The isomer shift is against a source in Pt, from the density at the nucleus by a straight line that is fitted to the measured shifts of 12 sites. It misses those by nearly a fifth of their range, so the shift isn't given as a value."]}, "run_times": {"this_property": ["r²SCAN single point with electric field gradients (5 atoms, 3,087 k-points): 2.2 min on 4 vCPUs (Intel Xeon).", "r²SCAN single point with electric field gradients on a coarser k-mesh as a check (5 atoms, 1,600 k-points): 42 s on 4 vCPUs (Intel Xeon).", "r²SCAN single point (5 atoms, 720 k-points): 32 s on 4 vCPUs (AMD EPYC).", "Together these used 14 vCPU-minutes."]}}